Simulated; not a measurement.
{"formula": "MgNb2Ir3", "space_group": "P4/mmm", "property": "Mössbauer parameters", "of": {"nucleus": "193Ir"}, "method": {"name": "r²SCAN", "program": "dft", "known_error": "These runs use's own PAW data, which differ from the ground state's."}, "notes": ["Spin–orbit coupling is left out, which can move the gradients at and beside Ir. In our tests it moved some heavy elements' by next to nothing, and Bi's in Bi₂Se₃ by over half."], "caution": "Some of these results are doubtful; see the notes after them.", "values": {"sites": {"Ir1": {"isomer_shift_mm_per_s": 1.01, "quadrupole_splitting_mm_per_s": 0.81, "Vzz_1e21_V_per_m2": 5.24, "asymmetry": 0, "Vzz_axis": "along c"}, "Ir2": {"isomer_shift_mm_per_s": 0.91, "quadrupole_splitting_mm_per_s": 2.03, "Vzz_1e21_V_per_m2": 13.2, "asymmetry": 0, "Vzz_axis": "along c"}}, "mean_isomer_shift_mm_per_s": 0.94}, "structure": {"cell": {"a": 2.948, "c": 10.786}, "sites": [["Mg", "1a", 0, 0, 0], ["Nb", "2g", 0, 0, 0.324], ["Ir", "1d", 0.5, 0.5, 0.5], ["Ir", "2h", 0.5, 0.5, 0.1642]], "relaxed_in": "r²SCAN", "starting_structure": "a calculated one from the Alexandria database"}, "ground_state": {"method": "r²SCAN", "program": "dft", "energy_above_hull_meV_per_atom": 36, "magnetic_order": "none"}, "notes_on_the_results": {"notes": ["The parameters are for atoms at rest. Velocities are for the γ ray of 73 keV. The splitting has the sign of eQVzz, for the ground level's tabulated quadrupole moment Q of +751 mb (Stone, IAEA, INDC(NDS)-0833, 2021). A site's number counts its element's sites in the structure's order.", "At Ir1, a coarser mesh of k-points changes the quadrupole splitting by 0.05 mm/s.", "By Löwdin's projections in the DFT code, Ir1's d orbitals hold 7.94 electrons, and dxy + dx²−y² − (dxz + dyz)/2 − dz² is −0.08, with z along the axis of Vzz; Ir2's d orbitals hold 8.15 electrons, and dxy + dx²−y² − (dxz + dyz)/2 − dz² is −0.06, with z along the axis of Vzz. These counts move charge from anions to cations, so they compare only between sites with like neighbours, and to about 0.03 electron. A positive imbalance makes Vzz more positive, but uneven p orbitals, which aren't counted, often outweigh it.", "The isomer shift is against Ir metal, from the density at the nucleus by a straight line that is fitted to the measured shifts of 7 sites. So few sites make the known error itself unsure, and five of them are complex ions, which we calculated in salts of our own choice."]}, "run_times": {"this_property": ["r²SCAN single point with electric field gradients (6 atoms, 4,232 k-points): 19 s on 4 vCPUs (AMD EPYC).", "r²SCAN single point with electric field gradients on a coarser k-mesh as a check (6 atoms, 1,936 k-points): 24 s on 4 vCPUs (Intel Xeon).", "r²SCAN single point (6 atoms, 972 k-points): 16 s on 4 vCPUs (AMD EPYC).", "Together these used 3.9 vCPU-minutes."]}}